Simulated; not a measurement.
{"formula": "HfPd5", "space_group": "Cmmm", "property": "electric field gradients and quadrupole couplings", "method": {"name": "r²SCAN", "program": "our DFT code", "known_error": "In our tests on 74 crystals, 83 quadrupole couplings of various elements lay typically 10% from the measured ones, and within 25% four times in five, though small ones can be far off."}, "notes": ["The gradients are for atoms at rest. Vzz is the tensor's principal value of largest size. A coupling is the size of eQVzz/h, for the isotope's tabulated quadrupole moment Q (Stone, IAEA, INDC(NDS)-0833, 2021). A site's number counts its element's sites in the structure's order.", "Spin–orbit coupling is left out, which can move the gradients at and beside Hf. In our tests it moved some heavy elements' by next to nothing, and Bi's in Bi₂Se₃ by over half."], "caution": "Some of these results are doubtful; see the notes after them.", "values": {"sites": {"Hf": {"Vzz_1e21_V_per_m2": 3.28, "asymmetry": 0.59, "Vzz_axis": "along c", "isotope": "177Hf", "quadrupole_coupling_size_MHz": 267, "highest_NQR_line_MHz": 55.1}, "Pd1": {"Vzz_1e21_V_per_m2": -10.0, "asymmetry": 0.04, "isotope": "105Pd", "quadrupole_coupling_size_MHz": 160, "highest_NQR_line_MHz": 48.0}, "Pd2": {"Vzz_1e21_V_per_m2": -5.55, "asymmetry": 0.4, "isotope": "105Pd", "quadrupole_coupling_size_MHz": 88.6, "highest_NQR_line_MHz": 25.8}, "Pd3": {"Vzz_1e21_V_per_m2": -6.09, "asymmetry": 0.05, "isotope": "105Pd", "quadrupole_coupling_size_MHz": 97.2, "highest_NQR_line_MHz": 29.1}}}, "structure": {"cell": {"a": 3.997, "b": 11.711, "c": 3.988}, "sites": [["Hf", "2a", 0, 0, 0], ["Pd", "2c", 0.5, 0, 0.5], ["Pd", "4i", 0, 0.3363, 0], ["Pd", "4j", 0, 0.1662, 0.5]], "relaxed_in": "r²SCAN", "starting_structure": "a calculated one from the Materials Project"}, "ground_state": {"method": "r²SCAN", "program": "our DFT code", "energy_above_hull_meV_per_atom": 0, "magnetic_order": "none"}, "notes_on_the_results": {"notes": ["The gradient at Pd1, Pd2 and Pd3 is what is left of large parts that cancel. In our repeats of gradients over 0.3 × 10²¹ V/m² that passed our other checks, our DFT code's and VASP's sizes differed by over a quarter at 3 of 36 sites of Pd and 12 of 55 of Pt.", "At Pd1, Pd2 and Pd3, a coarser mesh of k-points may change the gradient by up to a quarter, or by 0.04 × 10²¹ V/m² where it is small."]}, "run_times": {"this_property": ["Our DFT code, r²SCAN single point with electric field gradients (6 atoms, 4,200 k-points): 30 s on 16 vCPUs (AMD EPYC).", "Our DFT code, r²SCAN single point with electric field gradients (6 atoms, 2,112 k-points): 45 s on 4 vCPUs (AMD EPYC).", "Together these used 11 vCPU-minutes."]}}